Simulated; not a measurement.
{"formula": "Sb2(SO4)3", "space_group": "P2_1/c", "property": "point defect", "of": {"defect": "O vacancy", "site": ["O", "4e", 0.2072, 0.057, 0.0666]}, "method": {"name": "DD-RSH-CAM supercell at one k-point, with the atoms held where r²SCAN left them after a search in PBEsol, and corrected for its size", "program": "VASP 6.6.1, with our DFT code for the band gap and the permittivities, and pydefect 0.10.1 for the correction", "known_error": "Seven anion vacancies' levels were 0.2 eV from measured ones on average."}, "notes": ["VASP then ran DD-RSH-CAM on seven of the defect's structures and on the perfect cell, with the atoms held. Those are the states that were stable in r²SCAN or might become so, and the hybrid hasn't tested any other charge. The valence-band top is the perfect cell's highest level, moved by r²SCAN's step from its k-point to the true top, and the gap of 7.2 eV is DD-RSH-CAM's by our DFT code. These values leave out spin–orbit coupling, which narrows the ground state's gap by 0.11 eV. DD-RSH-CAM's share of exact exchange falls from 100% at short range to 30% at long range, which is the inverse of the crystal's electronic permittivity, and is half way between at 0.4 Å.", "Only the nearest neighbours are listed, so longer bonds may be left out.", "In our tests on nine oxides of Zn, Cd or main-group metals, DD-RSH-CAM's gap was always wider than the measured one, by 0.7 eV on average. So this gap may be too wide, and levels may lie nearer one edge or both than is given.", "The remaining notes are on the crystal's structure and ground state.", "The gap in r²SCAN is typically 20 to 30% too narrow, by our tests.", "With spin–orbit coupling a gap in r²SCAN is usually too narrow, so it needn't be nearer the real one than the gap without."], "caution": "Some of these results are doubtful; see the notes after them.", "structure": {"cell": {"a": 13.169, "b": 4.822, "c": 17.804, "beta": 126.43}, "sites": [["Sb", "4e", 0.1223, 0.1969, 0.4429], ["Sb", "4e", 0.3487, 0.0552, 0.7793], ["S", "4e", 0.1625, 0.6297, 0.6091], ["S", "4e", 0.1779, 0.6759, 0.3306], ["S", "4e", 0.4419, 0.0574, 0.6123], ["O", "4e", 0.0524, 0.5058, 0.5981], ["O", "4e", 0.0948, 0.5537, 0.2387], ["O", "4e", 0.1551, 0.5606, 0.3989], ["O", "4e", 0.1361, 0.5912, 0.0705], ["O", "4e", 0.1702, 0.5248, 0.8338], ["O", "4e", 0.2072, 0.057, 0.0666], ["O", "4e", 0.2712, 0.641, 0.7112], ["O", "4e", 0.3128, 0.5882, 0.3714], ["O", "4e", 0.3184, 0.0663, 0.5193], ["O", "4e", 0.4339, 0.5474, 0.1851], ["O", "4e", 0.4701, 0.1115, 0.3938], ["O", "4e", 0.4849, 0.1422, 0.1313]], "relaxed_in": "r²SCAN", "starting_structure": "a calculated one from the Open Quantum Materials Database"}, "values": {"host_band_gap_eV": 7.22, "stable_charges": null, "transition_levels": [{"charges": "+2/0", "above_valence_band_eV": 3.1, "below_conduction_band_eV": 4.12}, {"charges": "0/-2", "above_valence_band_eV": null, "below_conduction_band_eV": null}]}, "ground_state": {"method": "r²SCAN", "program": "our DFT code", "energy_above_hull_meV_per_atom": 0, "magnetic_order": "none"}, "notes_on_the_results": {"notes": ["Charges from +2 to −4 were calculated, in a supercell of 136 atoms whose images lie 9.6 Å apart. There, at one mean-value k-point, away from Γ, VASP relaxed 17 defect structures with PBEsol, and then, with r²SCAN, the best at each charge that the defect held. A relaxation stops, often at its first step in the second functional, once it is predicted to gain under 4 meV more in the first or 8 meV in the second, and that gain is counted. One that runs out of steps may have up to 50 meV left. The size correction (after Kumagai and Oba) uses a static permittivity of 17 to 26 by axis. Of three sites it is on the one that is lowest at a charge of +2, by 0.20 and 0.33 eV in PBEsol. Its other charges were started only there, and on another site its levels may differ. Of the twelve sites that O has, only three were calculated.", "The study in r²SCAN has these doubts. At a charge of −2, but for the move of the conduction-band bottom to HSE06's, electrons are bound hardly more deeply than in the perfect crystal, if at all, and may lie on the host. So that charge isn't counted. A charge more negative than −2 would be unusual for this defect, and isn't counted. Whether a charge more negative than 0 is stable isn't known, since that turns on an energy that this method can't give. The hybrid ran only on its structures, so a level beside a charge of −2 and −3 isn't settled here either.", "As the Fermi level rises through the gap, the defect's charge seems to go from +2 to 0, then −2, then −3, then −4. (+2/0) lies 3.10 eV above the valence-band top and 4.12 eV below the conduction-band bottom. It takes more than one electron at once (negative U), and there the charge +1 lies 0.59 eV higher. (0/−2) isn't settled, and came out 5.00 eV above the valence-band top and 2.22 eV below the conduction-band bottom. It takes more than one electron at once (negative U), and there the charge −1 lies 0.32 eV higher. (−2/−3) isn't settled, and came out 5.07 eV above the valence-band top and 2.15 eV below the conduction-band bottom. (−3/−4) isn't settled, and came out 6.05 eV above the valence-band top and 1.17 eV below the conduction-band bottom.", "Counting from the valence-band top, the study from r²SCAN's energies, in HSE06's gap of 5.6 eV, has (+2/0) at 1.87 eV; (0/−2) at 3.81 eV; (−2/−3) at 4.16 eV; (−3/−4) at 4.79 eV. That puts (+2/0) 3.71 eV, (0/−2) 1.77 eV, (−2/−3) 1.42 eV and (−3/−4) 0.79 eV below HSE06's conduction-band bottom. Not all of that study's levels are settled.", "At a charge of +2, one S atom nearby moves 1.1 Å away from the site, and then has 4 O at 1.43 to 1.73 Å. At a charge of 0, its nearest S (at first 1.50 Å away) moves about 0.15 Å inwards. At a charge of −2, its nearest S (at first 1.50 Å away) moves about 0.55 Å inwards. At a charge of −3, with one unpaired electron and 81% of the atoms' spin on one Sb, one Sb atom nearby moves 1.1 Å towards the site, and then has 2 O at 1.96 to 2.26 Å, while one other Sb atom moves 0.6 Å. At a charge of −4, one Sb atom nearby moves 1.4 Å towards the site, and then has 1 O at 1.96 Å.", "At a charge of −4, DD-RSH-CAM leaves a force of 3.0 eV/Å, net of any in the perfect cell, on an atom, so that state might gain up to some tenths of an eV by relaxing.", "At a charge of −3 or −4 the defect has more electrons than its kind usually holds. The extra electrons may be trapped on the host's atoms beside it, and no run shows whether they would be lower if trapped far away.", "The remaining notes are on the crystal's structure and ground state.", "The ground state's band edges weren't searched for again with spin–orbit coupling, so its gap with that may be too wide."]}, "run_times": {"this_property": ["Our DFT code, r²SCAN DFPT permittivity and Born charges with their ground state (68 atoms, 12 k-points, further k-points of its own for the field's response): 83 s on 16 vCPUs (AMD EPYC).", "Our DFT code, RPA@r²SCAN dielectric matrix at one q-point with its ground state (68 atoms, 2 k-points, 3,794 empty bands, 100 eV screening cutoff): 10 min on 16 vCPUs (AMD EPYC).", "Our DFT code, DD-RSH-CAM single point (68 atoms, 8 k-points): 4.3 min on 32 vCPUs (AMD EPYC).", "Our DFT code, DD-RSH-CAM's screened stand-in single point with band energies (68 atoms, 8 k-points, bands at 1 k-point): 6.0 min on 32 vCPUs (AMD EPYC).", "Our DFT code, r²SCAN single point (68 atoms, 12 k-points): 13 s on 16 vCPUs (AMD EPYC).", "Our DFT code, HSE06 single point with band energies (68 atoms, 8 k-points, bands at 1 k-point): 5.2 min on 32 vCPUs (AMD EPYC).", "Our DFT code, r²SCAN single point with band energies (68 atoms, 30 k-points, bands at 4 k-points): 21 s on 16 vCPUs (AMD EPYC).", "Our DFT code, r²SCAN DFPT Γ-point phonons, permittivity and Born charges with their ground state (68 atoms, 12 k-points, further k-points of its own for the field's response): 7.2 min on 16 vCPUs (AMD EPYC).", "pydefect, finite-size charge corrections, 27 runs: 2 to 4 s each on 4 vCPUs, summing to 80 s.", "Its runs, timed or not, include those on the perfect crystal, and the semilocal search for the defect's structures."]}}